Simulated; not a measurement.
{"formula": "Ca3MgO4", "space_group": "P4/mmm", "property": "large polarons", "method": {"name": "r²SCAN, by Fröhlich's model and Feynman's solution of it, from the band masses, the Born charges and the vibrations at Γ", "program": "dft", "known_error": "In our tests on six simple semiconductors and halides, the electrons' coupling lay within 20% of the value that follows from measurements in five (listed by Devreese, arXiv:cond-mat/0004497) and was half of it in CuCl (whose measured phonon we took from memory), and holes, edges of d or f bands and compounds of Pb, Bi or Po weren't tested."}, "notes": ["Masses are in electron masses, at the polar phonons' energy from each band edge, and α is the Fröhlich coupling. The model leaves out short-range forces, which can trap a carrier whatever its α.", "The remaining notes are on the crystal's structure and ground state.", "The gap in r²SCAN is typically 20 to 30% too narrow, by our tests."], "caution": "Some of these results are doubtful; see the notes after them.", "values": {"electron_frohlich_coupling": null, "electron_polaron_binding_meV": null, "electron_polaron_mass_m_e": null, "hole_frohlich_coupling": null, "hole_polaron_binding_meV": null, "hole_polaron_mass_m_e": null, "mean_longitudinal_polar_phonon_meV": null}, "structure": {"cell": {"a": 3.323, "c": 9.293}, "sites": [["Ca", "1a", 0, 0, 0], ["Ca", "2h", 0.5, 0.5, 0.2602], ["Mg", "1b", 0, 0, 0.5], ["O", "1c", 0.5, 0.5, 0], ["O", "1d", 0.5, 0.5, 0.5], ["O", "2g", 0, 0, 0.2668]], "relaxed_in": "r²SCAN", "starting_structure": "a calculated one from the Alexandria database"}, "ground_state": {"method": "r²SCAN", "program": "dft", "energy_above_hull_meV_per_atom": 90, "magnetic_order": "none"}, "notes_on_the_results": {"notes": ["A vibration at Γ is imaginary, at 102i cm⁻¹, so the crystal would distort. That vibration's kinetic energy is 56% O and 44% Mg.", "ε∞ is 3.47. What follows is for the undistorted crystal, and leaves out any vibration that stays imaginary with the long wave's own field. By the others, 1/ε∞ − 1/ε₀, as a mean over directions, is 0.427, which is over 1/ε∞, as it can be only in an unstable crystal. The longitudinal polar modes that screen most lie between 2 and 80 meV. One mean stands for them only roughly. Of all this, only ε∞ counts as a value.", "Electrons, at Γ: the conductivity mass is 0.64, and α uses ⟨√m⟩² = 0.79. Summed over the polar modes, α is 12.41, and with a mean phonon of 19 meV the length √(ħ/2mω) is 15.9 Å. The polaron is bound by 370 meV, and its mass is 750. With the band's anisotropy, the coupling is taken to add to the polaron's mass as α = 16.35 would in a round band. By direction and band, the masses run from about 0.45 to 4.9 or more, so one mass stands for them only roughly. The polaron's binding and mass are unsure, since so strongly coupled a carrier may well trap itself and hop, which a large polaron's model doesn't describe. None of these numbers for the electrons counts as a value, since the crystal would distort.", "Holes, at Γ: the conductivity mass is 1.3, and α uses ⟨√m⟩² = 1.3, over 3 bands. Summed over the polar modes, α is 16.48, and with a mean phonon of 19 meV the length √(ħ/2mω) is 12.4 Å. The polaron is bound by 602 meV, and its mass is 3700. With the band's anisotropy, the coupling is taken to add to the polaron's mass as α = 20.13 would in a round band. The bands' mixing, which is left out, would make the polaron heavier. By direction and band, the masses run from about 0.37 to 3.3 or more, so one mass stands for them only roughly. The polaron's binding and mass are unsure, since so strongly coupled a carrier may well trap itself and hop, which a large polaron's model doesn't describe. None of these numbers for the holes counts as a value, since the crystal would distort."]}, "run_times": {"this_property": ["r²SCAN DFPT Γ-point phonons, permittivity and Born charges with their ground state (8 atoms, 100 k-points, further k-points of its own for the field's response): 70 s on 4 vCPUs (Intel Xeon).", "r²SCAN single point with band energies, 4 runs (8 atoms, 100 k-points): from 5 s (bands at 3 k-points) to 14 s (bands at 49 k-points) on 4 vCPUs (Intel Xeon), summing to 32 s.", "Together these used 6.8 vCPU-minutes."]}}